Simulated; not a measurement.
{"formula": "SrZnAsF", "space_group": "P4/nmm", "property": "point defect", "of": {"defect": "Sr vacancy"}, "method": {"name": "HSE06 supercell at one k-point, with the atoms held where r²SCAN left them after a search in PBEsol, and corrected for its size", "program": "VASP 6.6.1, with our DFT code for the band gap and the permittivities, and pydefect 0.10.1 for the correction", "known_error": "This sort of defect wasn't checked systematically, but donors' levels deeper than 0.1 eV were 0.3 eV from measured ones on average, and anion vacancies' 0.5 eV."}, "notes": ["Charges from +2 to −2 were calculated, in a supercell of 64 atoms whose images lie 11.6 Å apart. There, at one mean-value k-point, away from Γ, VASP relaxed 18 defect structures with PBEsol, and then, with r²SCAN, the best at each charge that the defect held. A relaxation stops, often at its first step in the second functional, once it is predicted to gain under 4 meV more in the first or 8 meV in the second, and that gain is counted. One that runs out of steps may have up to 50 meV left. The size correction (after Kumagai and Oba) uses a static permittivity of 13.1 to 17.0 by axis.", "A shallow level's depth isn't the hybrid's own, since the model takes its mass and permittivity from the study in r²SCAN."], "caution": "Some of these results are doubtful; see the notes after them.", "values": {"host_band_gap_eV": 1.5, "stable_charges": [0, -1, -2], "transition_levels": [{"charges": "0/-1", "above_valence_band_eV": 0.04, "below_conduction_band_eV": 1.46, "kind": "shallow acceptor"}, {"charges": "-1/-2", "above_valence_band_eV": 0.16, "below_conduction_band_eV": 1.34, "kind": "shallow acceptor"}]}, "structure": {"origin_choice": 2, "cell": {"a": 4.099, "c": 9.124}, "sites": [["Sr", "2c", 0.25, 0.25, 0.3468], ["Zn", "2a", 0.75, 0.25, 0], ["As", "2c", 0.25, 0.25, 0.8318], ["F", "2b", 0.75, 0.25, 0.5]], "relaxed_in": "r²SCAN", "starting_structure": "a calculated one from the Materials Project"}, "ground_state": {"method": "r²SCAN", "program": "our DFT code", "energy_above_hull_meV_per_atom": 0, "magnetic_order": "none"}, "notes_on_the_results": {"notes": ["VASP then ran HSE06 on two of the defect's structures and on the perfect cell, with the atoms held. Those are the states that were stable in r²SCAN or might become so, and the hybrid hasn't tested any other charge. The valence-band top is the perfect cell's highest level, moved by r²SCAN's step from its k-point to the true top, and the gap of 1.5 eV is HSE06's by our DFT code.", "As the Fermi level rises through the gap, the defect's charge goes from 0 to −1, then −2. (0/−1) is shallow: no deeper state of its hole was found, and a hydrogen-like model with a calculated band mass of 0.73 free-electron masses binds it by roughly 0.04 eV. (−1/−2) is shallow: no deeper state of its hole was found, and a hydrogen-like model with a calculated band mass of 0.73 free-electron masses binds it by roughly 0.16 eV. No positive state was found to be stable in the gap.", "Counting from the valence-band top, the study from r²SCAN's energies, in the same gap, has (0/−1) shallow, about 0.04 eV from the valence-band top by a hydrogen-like model; (−1/−2) shallow, about 0.16 eV from the valence-band top by a hydrogen-like model.", "At a charge of −2, its 4 nearest F (at first 2.48 Å away) move about 0.25 Å outwards.", "In HSE06 some of the charge is in a band at a charge of −1, so that state is left out.", "At a charge of 0 at least one starting structure didn't settle, or rearranged the whole cell, and is left out. At a charge of 0 or above, the vacancy's holes can bond the anions around it in many ways. So further starting structures brought those anions together, or moved one towards the empty site. The most promising new structures, if any, were also relaxed in r²SCAN, and count where it finds them clearly lower. A still lower one isn't ruled out.", "These further numbers aren't settled. A state at a charge of −1 isn't counted, since some of the charge is in a band. If it is counted, then by HSE06's own states, at −1 and −2, (−1/−2) lies 0.38 eV above the valence-band top. The energy of so spread a hole depends on the cell. At its one k-point, the perfect crystal's highest filled level lies 0.03 eV below the valence-band top, and the hole gains up to 0.11 eV by exchange with itself.", "The remaining notes are on the crystal's structure and ground state.", "At its size, the gap in r²SCAN is typically 20 to 40% too narrow, by our tests, and can be under half the real one."]}, "run_times": {"this_property": ["Our DFT code, r²SCAN single point (8 atoms, 64 k-points): 6 s on 4 vCPUs (AMD EPYC).", "Our DFT code, HSE06 single point (8 atoms, 147 k-points): 24 s on 16 vCPUs (AMD EPYC).", "Our DFT code, r²SCAN single point with band energies (8 atoms, 128 k-points, bands at 4 k-points): 12 s on 4 vCPUs (Intel Xeon).", "Our DFT code, r²SCAN DFPT Γ-point phonons, permittivity and Born charges with their ground state (8 atoms, 144 k-points, 1,152-point k-mesh for the density and further k-points of its own for the field's response): 74 s on 16 vCPUs (AMD EPYC).", "pydefect, finite-size charge corrections, 13 runs: 2 to 4 s each on 4 vCPUs, summing to 31 s.", "Its runs, timed or not, include those on the perfect crystal, and the semilocal search for the defect's structures."]}}